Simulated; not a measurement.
{"film": "amorphous Al₃O₃N", "guest": "Nb", "method": "Plane-wave PAW DFT in our DFT code, at Γ, in fixed periodic cells with one added atom of the guest. Many starts were proposed by a learned potential, and r²SCAN found every structure here, with a cutoff of 330 eV, coarse grids and a held total spin. Energies are single points at those structures, with a free spin and the program's search for lower electronic states, in r²SCAN, r²SCAN+rVV10 and PBEsol at 570 eV, and in HSE06 and DD-PBE0 at 510 eV. (The cutoffs are smooth, and the program's warnings quote their upper ends, 10% higher.) Another method may prefer another site, spin or path than r²SCAN's. DD-PBE0 is PBE0 with 1/ε∞ of exact exchange, here 0.31. A full shell with a wide gap was tested for a magnetic state only in r²SCAN. There is no spin–orbit coupling, and no thermal or zero-point term. A cell's highest filled and lowest empty Kohn–Sham levels are given where they lie at the guest, shifted for its images, which can put them outside the gap.", "cells": "The film is modelled by 6 periodic cells, with no surface, which were chosen from 12 for a low energy and a wide gap. First the learned potential PET-MAD-S 1.6 quenched them from the melt at a median rate of about 60 K/ps, with springs to keep hot anions from pairing. r²SCAN, in an earlier build of our DFT code, then aged each by keeping whichever of over 100 local disturbances lowered it, and r²SCAN+rVV10 relaxed it to zero stress. This record uses 2 of them.", "check_against_measurements": "We found no measured energy of solution or charge level to check these against. Ten ions' bonds in silica, two silicate glasses and As₂Se₃ were a mean of 3.7% from those in X-ray absorption, and mostly too long, which missed our mark of 3%. The measured ions have compensating charges nearby, which these lack, and six are in a glass of another composition.", "known_errors": "Cells scatter by a median 0.14 eV, and in 10 trials another seed's first search moved the stablest energy by a mean of 0.15 eV (each about 6% of a typical one), and at worst by 0.65 eV. In cells four times as large, 9 energies at charge +1 moved by a mean of 0.02 eV (about 1%), 16 at +2 by 0.10 eV (2%), and 10 at higher charges by 0.25 eV (5%), and at worst by 0.53 eV. About a tenth of charged sites have a potential that is centred away from the guest, and can be further off. VASP's r²SCAN, at the same structures, differed from 21 energies of solution by a mean of 0.04 eV (1.5%). A search twice as hard found a site over 0.1 eV lower for 16 of 81 charges, and ended that much higher for 3. Real films have rarer and deeper sites, and other defects, than a few small cells do, and their density may differ.", "film_alone": {"atoms_in_a_cell": {"Al": 48, "N": 16, "O": 48}, "density_g_per_cm3": 3.19, "r²SCAN_permittivity_at_Γ_as_a_median_of_three_cells": {"static": 8.93, "optical": 3.19}, "gap_at_Γ_eV": {"r²SCAN": 3.8, "r²SCAN+rVV10": 3.74, "PBEsol": 3.14, "HSE06": 4.7, "DD-PBE0": 5.99}}, "definitions": "An energy of solution is that of moving one atom from its own crystal (bcc Nb, relaxed in each semilocal method on a dense mesh), or from the vacuum, to the lowest site found in a cell. Any electrons go to or from the middle of that method's gap. A real contact sets another Fermi level, and each eV higher adds the charge × 1 eV, so a negative energy needn't mean that the metal dissolves. A charge is the whole cell's, and needn't be the guest's oxidation state. Its images are corrected by Kumagai and Oba's scheme. Charges from 0 to +4 were tried. A learned potential relaxed over 100 starts in a cell, in its voids and its bonds, and at each charge r²SCAN relaxed the lowest few and some others. In cell 1 r²SCAN also started from low sites found there for Ta. The guest replaces no atom, so a slow reaction with the film could end lower. A charge has values only if r²SCAN leaves no loose electron, hole or spin in the film in at least half of the cells, though the film's own bonds may take up or give a pair of electrons. A level under 0 or over the gap lies in a band. Two of the film's atoms count as bonded up to 0.33 Å over their covalent radii's sum, unless both are Si, Ge, B or P and they share two or more N, O or C neighbours. A bond is listed as broken or made only if their distance also changes by over 0.5 Å, and a metal's contacts with metals, Si or Ge aren't listed.", "references'_moments_μB": {"the_free_atom": 5.0}, "methods_agree_on": {"the_sign_from_its_crystal": true, "the_sign_from_the_free_atom": true}, "doubts": ["The cells are too small for a higher charge, which may be stabler.", "Some of these results are doubtful; see the notes after them."], "notes_on_the_results": {"doubts": ["At charge 0 in cell 1, in PBEsol, much of the spin lies in the film, away from the guest.", "At charge +2 in cell 2, in r²SCAN, r²SCAN+rVV10, PBEsol, HSE06 and DD-PBE0, an electron lies in the film, away from the guest.", "At charge +2 in cell 2, the program questions the state or energy in HSE06 and DD-PBE0 (gap_may_close)."]}, "run_times": ["the guest's starting places, by geometry alone, 2 runs: 8 s each on 4 vCPUs (AMD EPYC 9755).", "relaxations with a learned potential, and not DFT, 20 runs (113 atoms): 6 to 20 s each on one shared H100.", "relaxations at each charge, in r²SCAN at the searches' cutoff, in our DFT code, 2 runs (113 atoms): 215 to 218 s each on one H100.", "relaxations at each charge, in r²SCAN at the searches' cutoff, in our DFT code, 6 runs (113 atoms): 290 to 1,491 s each on 4 vCPUs (AMD EPYC 9755).", "relaxations of the film with the guest taken out, in r²SCAN at the searches' cutoff, in our DFT code, 5 runs (112 atoms): 238 to 966 s each on 4 vCPUs (AMD EPYC 9755).", "single points in r²SCAN, with the search for lower states, in our DFT code, 5 runs (112 atoms): 85 to 242 s each on 8 vCPUs (AMD EPYC 9755).", "single points in r²SCAN, then r²SCAN+rVV10, then PBEsol, with the search for lower states, in our DFT code, 12 runs (112 to 113 atoms): 37 to 543 s each on 8 vCPUs (AMD EPYC, AMD EPYC 9755).", "single points in HSE06, then DD-PBE0, with the search for lower states, in our DFT code, 2 runs (112 atoms): 12 to 13 s each on one H200.", "single points in HSE06, then DD-PBE0, with the search for lower states, in our DFT code, 10 runs (113 atoms): 25 to 49 s each on one H100.", "the free atom in r²SCAN, in our DFT code (1 atoms): 62 s on 8 vCPUs (AMD EPYC).", "the free atom in r²SCAN+rVV10, in our DFT code (1 atoms): 88 s on 8 vCPUs (AMD EPYC).", "the free atom in PBEsol, in our DFT code (1 atoms): 135 s on 8 vCPUs (AMD EPYC).", "the free atom in HSE06, in our DFT code (1 atoms): 79 s on 8 vCPUs (AMD EPYC).", "the free atom in DD-PBE0, in our DFT code (1 atoms): 156 s on 8 vCPUs (AMD EPYC 9755).", "the guest's own crystal, relaxed in r²SCAN, in our DFT code (1 atoms): 11 s on 8 vCPUs (AMD EPYC).", "the guest's own crystal, relaxed in r²SCAN+rVV10, in our DFT code (1 atoms): 13 s on 8 vCPUs (AMD EPYC).", "the guest's own crystal, relaxed in PBEsol, in our DFT code (1 atoms): 10 s on 8 vCPUs (AMD EPYC)."]}